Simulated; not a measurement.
{"formula": "Fe2Mo3O8", "space_group": "Cmc2_1", "property": "the gap and the moments in a hybrid functional", "method": {"name": "a hybrid functional, starting from the crystal as relaxed in r²SCAN+U (U = 2.5 eV on Fe and 2.7 eV on Mo)", "program": "dft", "settings": {"hybrid": "B3LYP"}, "run_in": "B3LYP", "as_run": ["The DFT code calculated the crystal as relaxed in r²SCAN+U, with no atom moved and in its magnetic order, in B3LYP, which has 20% exact exchange at every range, with parameters fitted to molecules."], "in_general": "Bands and any moments are made self-consistent in the hybrid from the ground state's magnetic order, with atoms held and without spin–orbit coupling. The less a crystal screens, the more exact exchange it needs. In our tests against 125 nonmagnetic solids' measured gaps, HSE06 was mostly nearer where PBE0 gave under 5 eV, which averaged 0.5 too wide. PBE0 was nearer above. Beyond 6.5 eV both fell short. The DFT code gives the levels and the moments, and our own scripts find the band edges among them."}, "notes": ["The DFT code calculated the crystal as relaxed in r²SCAN+U, with no atom moved and in its magnetic order, in B3LYP, which has 20% exact exchange at every range, with parameters fitted to molecules."], "values": {"band_gap_by_B3LYP_in_eV": 2.24}, "structure": {"cell": {"a": 5.778, "b": 10.014, "c": 10.13}, "sites": [["Fe", "4a", 0, 0.1684, 0], ["Fe", "4a", 0, 0.1685, 0.4403], ["Mo", "4a", 0, 0.3548, 0.7371], ["Mo", "8b", 0.2182, 0.4275, 0.2373], ["O", "4a", 0, 0.0152, 0.8528], ["O", "4a", 0, 0.1654, 0.6345], ["O", "4a", 0, 0.3333, 0.1218], ["O", "4a", 0, 0.4996, 0.3775], ["O", "8b", 0.2342, 0.2449, 0.8471], ["O", "8b", 0.2496, 0.0826, 0.1229]], "relaxed_in": "r²SCAN+U (U = 2.5 eV on Fe and 2.7 eV on Mo)", "starting_structure": "a measured one from the Crystallography Open Database"}, "notes_on_the_results": {"notes": ["Band gap (B3LYP): 2.24 eV, indirect, from a point near k = (0.27, 0, 0) to the zone-boundary point k = (0.5, 0.5, 0.5). The least direct gap is 2.27 eV, at a point near k = (0.22, 0, 0). r²SCAN+U's own gap is 1.56 eV, from a point near k = (0.27, 0, 0) to Γ, and its least direct gap is 1.58 eV. Here k is in the reciprocal axes of the conventional cell.", "Moments in B3LYP: Fe2 3.28 (3.31 before), Fe1 3.43 (3.45 before) μB, with a net moment of 0.00 μB per formula unit."]}, "run_times": {"this_calculation": ["B3LYP single point with band energies (26 atoms, 24 k-points, bands at 5 k-points, spin-polarised): 4.7 min on 16 vCPUs (AMD EPYC)."]}}